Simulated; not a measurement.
{"formula": "BaCaB2O5", "space_group": "P2_1/c", "property": "band gap under pressure", "method": {"name": "r²SCAN, from cells of slightly less and more volume with the shape and atoms relaxed, at 0 K", "program": "dft", "known_error": "In our tests of r²SCAN on nine mostly stiff crystals without moments, the gap's dE/d ln V was on average 1.0 eV from the measured one and its dE/dP 7 meV per GPa, though a soft crystal's error per GPa can be many times that."}, "notes": ["The remaining notes are on the crystal's structure and ground state.", "The gap in r²SCAN is typically 20 to 30% too narrow, by our tests."], "caution": "Some of these results are doubtful; see the notes after them.", "structure": {"cell": {"a": 6.564, "b": 20.587, "c": 8.223, "beta": 117.02}, "sites": [["Ba", "4e", 0.0077, 0.2212, 0.2684], ["Ba", "4e", 0.4778, 0.0313, 0.2383], ["Ca", "4e", 0.011, 0.5853, 0.7682], ["Ca", "4e", 0.4954, 0.1635, 0.7484], ["B", "4e", 0.1346, 0.5585, 0.4253], ["B", "4e", 0.1453, 0.0652, 0.4075], ["B", "4e", 0.3472, 0.6911, 0.0847], ["B", "4e", 0.3715, 0.1877, 0.0827], ["O", "4e", 0.0481, 0.0908, 0.2228], ["O", "4e", 0.1614, 0.1072, 0.5393], ["O", "4e", 0.2171, 0.5851, 0.5943], ["O", "4e", 0.2191, 0.5031, 0.389], ["O", "4e", 0.2291, 0.0042, 0.4314], ["O", "4e", 0.273, 0.7471, 0.5762], ["O", "4e", 0.2813, 0.2438, 0.1077], ["O", "4e", 0.2913, 0.1548, 0.9225], ["O", "4e", 0.3225, 0.6546, 0.9403], ["O", "4e", 0.4412, 0.6599, 0.2614]], "relaxed_in": "r²SCAN", "starting_structure": "a calculated one from the Materials Project"}, "values": {"gap_slope_with_pressure_meV_per_GPa": 110, "gap_slope_with_log_volume_eV": -7.4, "least_direct_gap_slope_with_log_volume_eV": -7.4, "hydrostatic_bulk_modulus_GPa": 67.0}, "ground_state": {"method": "r²SCAN", "program": "dft", "energy_above_hull_meV_per_atom": 2, "band_gap_eV": 5.18, "magnetic_order": "none"}, "notes_on_the_results": {"notes": ["With 2% less and more volume (steps of 0.02 in ln V), and the shape and atoms relaxed, the pressure changes by +1.42 and −1.26 GPa, which is a bulk modulus of 67.0 GPa. Each 1% of volume changes a by 0.43%, b by 0.35% and c by 0.23%, and the angles too.", "The r²SCAN gap changes by +146 meV when squeezed and by −150 meV when stretched, so dE/d ln V is −7.40 eV and dE/dP is 110.4 meV per GPa.", "The gap stays direct, so the least direct gap has nearly the same slope.", "Its elastic constants didn't settle whether the structure is mechanically stable, and these results are for it with its symmetry kept."]}, "run_times": {"this_property": ["r²SCAN relaxation in a fixed cell, 7 runs (72 atoms, 40 k-points): from 75 s (4 steps) to 2.1 min (6 steps) on 16 vCPUs, summing to 11 min.", "r²SCAN single point with band energies, 3 runs (72 atoms, 10 k-points, bands at 32 k-points): 36 to 39 s each on 16 vCPUs, summing to 1.9 min.", "Together these used 3.6 vCPU-hours."]}}